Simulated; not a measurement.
{"formula": "Sr2MgMoO6", "space_group": "I4/m", "property": "electric field gradients and quadrupole couplings", "method": {"name": "r²SCAN", "program": "dft", "known_error": "In our tests on 74 crystals, 83 quadrupole couplings of various elements lay typically 10% from the measured ones, and within 25% four times in five, though small ones can be far off."}, "notes": ["The gradients are for atoms at rest. Vzz is the tensor's principal value of largest size. A coupling is the size of eQVzz/h, for the isotope's tabulated quadrupole moment Q (Stone, IAEA, INDC(NDS)-0833, 2021). A site's number counts its element's sites in the structure's order.", "The remaining notes are on the crystal's structure and ground state.", "A measured crystal that otherwise matches it is reported with a distortion to a lower symmetry, which the calculated one lacks.", "The gap in r²SCAN is typically 20 to 30% too narrow, by our tests."], "values": {"sites": {"Sr": {"Vzz_1e21_V_per_m2": -3.39, "asymmetry": 0.0, "isotope": "87Sr", "quadrupole_coupling_size_MHz": 25.0, "highest_NQR_line_MHz": 4.17}, "Mg": {"Vzz_1e21_V_per_m2": 0.091, "asymmetry": 0.02, "Vzz_axis": "along c (towards a neighbouring O)", "isotope": "25Mg", "quadrupole_coupling_size_MHz": 0.44, "highest_NQR_line_MHz": 0.132}, "Mo": {"Vzz_1e21_V_per_m2": 1.0, "asymmetry": 0.0, "isotope": "95Mo", "quadrupole_coupling_size_MHz": 0.531, "highest_NQR_line_MHz": 0.159}, "O1": {"Vzz_1e21_V_per_m2": 0.45, "asymmetry": 0.0, "isotope": "17O", "quadrupole_coupling_size_MHz": 0.279, "highest_NQR_line_MHz": 0.084}, "O2": {"Vzz_1e21_V_per_m2": 0.57, "asymmetry": 0.77, "isotope": "17O", "quadrupole_coupling_size_MHz": 0.352, "highest_NQR_line_MHz": 0.097}}}, "structure": {"cell": {"a": 5.559, "c": 7.959}, "sites": [["Sr", "4d", 0, 0.5, 0.25], ["Mg", "2a", 0, 0, 0], ["Mo", "2b", 0, 0, 0.5], ["O", "4e", 0, 0, 0.259], ["O", "8h", 0.2239, 0.2946, 0]], "relaxed_in": "r²SCAN", "starting_structure": "a measured one from the Crystallography Open Database"}, "ground_state": {"method": "r²SCAN", "program": "dft", "energy_above_hull_meV_per_atom": 0, "magnetic_order": "none"}, "notes_on_the_results": {"notes": ["The remaining notes are on the crystal's structure and ground state.", "The crystal's relaxation began in space group P-1 with 10 atoms in the primitive cell, and ended within 0.03 Å of the higher symmetry of space group I4/m."]}, "run_times": {"this_property": ["r²SCAN single point with electric field gradients (10 atoms, 7×7×7 k-mesh): 6 s on 16 vCPUs (AMD EPYC)."]}}